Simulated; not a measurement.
{"molecule": "SiEt4", "what": "The cross section and rate for the ionisation of tetraethylsilane by electrons, with its polarisability, in the gas", "formula": "C8H20Si", "ligands": {"Et": "ethyl"}, "about": "Each species is calculated as one molecule in vacuum, in its lowest form found. Molecules are chosen to fill series, and some have never been made.", "series": ["The ions of MEt4, in the gas", "The ions of SiEt3X, in the gas", "The ions of SiX4, in the gas", "The ions of SiH₄₋ₙEtₙ, in the gas", "The ions of SiMe₄₋ₙEtₙ, in the gas", "The ions of SiEtₙ, in the gas", "The ions of SiEt₄₋ₙFₙ, in the gas", "The ions of SiEt₄₋ₙClₙ, in the gas", "The ions of SiEt₄₋ₙ(NMe2)ₙ, in the gas", "The ions of SiEt₄₋ₙ(OMe)ₙ, in the gas"], "method": {"structure": "The lowest form found of the neutral, a singlet, from starts that the learned potential OrbMol-v2 proposed. It was relaxed in ωB97X-D3(BJ), in PySCF.", "cross_section": "The binary-encounter-Bethe (BEB) model of Kim and Rudd (Phys. Rev. A 50, 3954), a formula with no fitted constant, on the binding and kinetic energies of Hartree–Fock orbitals from PySCF 2.15.1. Those are in def2-TZVP. The level with the largest share (98%) of the orbital that ωB97X-D3(BJ)'s ion lacks is moved to ωB97M-V's vertical ionisation energy, as is any that lies above that, and the others keep Hartree–Fock's energies, which are often too deep. The rates depend strongly on those levels, so they're rougher than the peak. It's the total over all the ions that a collision gives, but leaves out excitation followed by autoionisation. Orbitals of like energies are listed together. Atoms beyond Ne have that basis uncontracted, and SBKJC core potentials, after Huo and Kim (Chem. Phys. Lett. 319, 576). Ionisation from those cores is left out.", "on_G₀W₀'s_levels": "The same sum, on ωB97X-D3(BJ)'s orbitals in that basis, with their binding energies from PySCF's G₀W₀ (density-fitted, by analytic continuation), and with no level moved. Each estimates a band of the photoelectron spectrum, without spin–orbit coupling, though beyond about 20 eV a real band often breaks up into satellites. Levels that DFT puts deeper than 40 eV only keep DFT's energies, and are marked so. A level's make-up is Löwdin's, in the free atoms' orbitals.", "dipole_and_polarisability": "ωB97M-V without its VV10 term, in PySCF, with all electrons in x2c-TZVPPall and diffuse functions. The polarisability is the electronic part alone, from the dipole in small static fields."}, "checks_against_measurements": ["On 13 measured peak cross sections of main-group molecules (etchants, CO2 and halides of Si, Ga, Ge and Sn), BEB on Hartree–Fock's levels is off by a mean of 1.54 Å² (20.6%), and it misses the limits that were set beforehand (20% in values, 50% in their differences, and 85% of those with the right sign). Its mean signed error is -9.8%, and its largest is 3.71 Å². Its differences between related molecules are 38% off, and 10 of the 11 that are clearly not zero have the right sign. On those 13, BEB on G₀W₀'s levels is off by 22.7%, and misses the limits too. On 7 more (alcohols, oxides of nitrogen and C2H2), which are too few to judge, the two are off by 12.5% and 20.6%, or 16.1% and 19.5% with a rough value for SiMe4.", "The rates, and the cross sections away from the peak, aren't checked.", "On 240 measured photoelectron bands up to 20 eV, of 50 small closed-shell molecules with no metal (matched in order), G₀W₀ is off by a mean of 0.24 eV (1.6%) and at most 1.0 eV, which passes the limit of 3% that was set beforehand. On 58 measured first bands of closed shells, many with heavy atoms, G₀W₀ is off by a mean of 0.15 eV (1.3%) and at most 0.5 eV, which passes the limit of 3% that was set beforehand. Radicals' aren't checked.", "On 16 measured polarisabilities (of hydrides, halides, three metallocenes and OsO4), ωB97M-V is off by a mean of 0.31 Å³ (3.6%), which passes the limit of 6% that was set beforehand, as do its trends. It had no case like this one, so this counts as unchecked."], "vertical_ionisation_energy_eV": {"ωB97M-V": 9.62, "PBE0-D3(BJ)": 9.24, "r²SCAN-D4": 8.95, "B2GP-PLYP-D3(BJ)": 9.55}, "Hartree–Fock_orbitals_[binding_eV,kinetic_eV,electrons]": [[10.8, 30.5, 6, "moved to the ionisation energy"], [12.8, 28.8, 2], [13.3, 27.6, 6], [13.5, 31.5, 4], [13.8, 27.2, 2], [14.3, 30.1, 4], [15.4, 25.9, 8], [16.6, 22.3, 6], [17.4, 21.6, 2], [22.3, 34.0, 4], [22.8, 31.6, 2], [23.3, 30.5, 2], [27.3, 34.5, 6], [28.1, 30.7, 2], [305.0, 435.9, 16]], "BEB_cross_section_Å²": {"10 eV": 0.164, "12 eV": 1.08, "15 eV": 3.23, "20 eV": 9.09, "30 eV": 17.6, "50 eV": 24.6, "70 eV": 25.9, "100 eV": 25.0, "200 eV": 19.5, "500 eV": 11.3, "1000 eV": 6.8}, "its_peak": {"eV": 72, "Å²": 25.9}, "BEB_rate_coefficient_for_Maxwellian_electrons_m³_per_s": {"kT = 2 eV": {"value": 5.9e-16, "with_the_methods'_highest_and_lowest_ionisation_energies": [5.9e-16, 8.5e-16]}, "kT = 3 eV": {"value": 4.9e-15, "with_the_methods'_highest_and_lowest_ionisation_energies": [4.9e-15, 6.1e-15]}, "kT = 5 eV": {"value": 3.3e-14, "with_the_methods'_highest_and_lowest_ionisation_energies": [3.3e-14, 3.7e-14]}, "kT = 10 eV": {"value": 1.8e-13, "with_the_methods'_highest_and_lowest_ionisation_energies": [1.8e-13, 1.9e-13]}}, "on_G₀W₀'s_levels": {"G₀W₀_levels_[binding_eV,kinetic_eV,electrons,make-up]": [[10.1, 31.1, 6, "65% C 2p"], [12.1, 29.5, 2, "52% C 2p, 46% H 1s"], [12.5, 28.0, 6, "52% C 2p, 46% H 1s"], [12.7, 32.5, 4, "73% C 2p, 24% H 1s"], [13.0, 27.2, 2, "56% C 2p, 37% H 1s"], [13.3, 30.7, 4, "76% C 2p"], [14.4, 26.6, 8, "66% C 2p, 30% H 1s"], [15.5, 22.5, 6, "65% C 2p, 28% H 1s"], [15.9, 22.2, 2, "64% C 2p"], [19.8, 35.0, 4, "39% C 2s, 37% H 1s"], [20.5, 31.6, 4, "37% C 2s, 32% H 1s"], [23.8, 35.4, 6, "60% C 2s, 28% H 1s"], [24.3, 30.9, 2, "58% C 2s, 27% H 1s"], [279.1, 435.5, 16, "99% C 1s", "DFT's"]], "BEB_cross_section_Å²": {"12 eV": 0.787, "15 eV": 3.68, "20 eV": 10.4, "30 eV": 19.9, "50 eV": 27.1, "70 eV": 28.3, "100 eV": 27.2, "200 eV": 21.1, "500 eV": 12.1, "1000 eV": 7.28}, "its_peak": {"eV": 70, "Å²": 28.3}, "BEB_rate_coefficient_for_Maxwellian_electrons_m³_per_s": {"kT = 2 eV": 5.7e-16, "kT = 3 eV": 5.2e-15, "kT = 5 eV": 3.6e-14, "kT = 10 eV": 2e-13}, "agreement": "Its first level, at 10.05 eV, is 4% above ωB97M-V's vertical ionisation energy without its spin–orbit shift. Its peak is 9% above that on Hartree–Fock's levels, and its rate at kT = 3 eV is 6% above theirs."}, "in_ωB97M-V": {"dipole_moment_D": 0.0, "mean_polarisability_Å³": 18.6}, "atoms_in_ωB97X-D3(BJ)_Å": "Si 0.000 0.000 0.000; C 0.640 1.478 2.375; C 1.039 0.250 1.548; H -0.406 1.409 2.715; H 0.728 2.405 1.785; H 1.269 1.600 3.272; H 0.969 -0.664 2.163; H 2.099 0.321 1.246; C -2.104 -1.334 1.422; C -1.814 -0.172 0.466; H -1.551 -1.223 2.369; H -3.175 -1.410 1.675; H -1.802 -2.300 0.984; H -2.402 -0.285 -0.462; H -2.149 0.782 0.911; C 1.615 1.722 -1.630; C 0.181 1.481 -1.146; H 2.002 0.854 -2.188; H 1.689 2.598 -2.296; H 2.301 1.896 -0.785; H -0.201 2.374 -0.620; H -0.494 1.336 -2.008; C -0.157 -1.873 -2.167; C 0.594 -1.559 -0.868; H -1.236 -2.009 -1.985; H -0.054 -1.055 -2.899; H 0.211 -2.793 -2.651; H 0.506 -2.404 -0.162; H 1.675 -1.455 -1.068", "run_times": ["ωB97X-D3(BJ) relaxations of a neutral species, with its vibrations, and its single points in four functionals and with spin–orbit coupling, and its ions at that structure, its Hartree–Fock orbitals and its dipole in small fields, in PySCF (29 atoms): 1,271 s on 8 vCPUs (AMD EPYC).", "ωB97X-D3(BJ) single points of a neutral and its cation, with the neutral's Hartree–Fock orbitals and G0W0 levels, in PySCF (29 atoms): 274 s on 8 vCPUs (AMD EPYC)."]}